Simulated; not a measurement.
{"formula": "Mn3Pt12Sn", "space_group": "P4/mmm", "property": "magnetic ground state among collinear orders", "method": {"name": "r²SCAN", "program": "dft", "known_error": "On metals of V to Ni other than oxides and halides in our tests, it told rightly whether a magnet has a net moment or is an antiferromagnet in 82 of 96, made strong magnets' net moments 14% too large on average, and gave moments to 13 of 22 that have no magnetic order. Its competing phases and elements may have used any of our builds. Put on one zero, their energies agreed within 0.13 meV per atom in nine of ten, but about one magnetic run in fifty ended in another state."}, "notes": ["The moments are spins alone, and a site's is that within a sphere whose radius is about 0.4 of its atom's shortest bond.", "A label such as Mn1 counts that element's sites, in the structure's order.", "The values with spin–orbit coupling rest on a further run, with no atom moved and the spins started along c. All the others leave it out.", "The polarisation is averaged over about 0.1 eV.", "Moments that are too large can reverse the polarisation's sign, as they do in iron.", "In our tests r²SCAN made most magnetic metals' net moments too large, a few by over half. A weak moment can be several times too large, and even a large one may not be real."], "caution": "Some of these results are doubtful; see the notes after them.", "structure": {"cell": {"a": 3.943, "c": 15.742}, "sites": [["Mn", "1a", 0, 0, 0], ["Mn", "2g", 0, 0, 0.2454], ["Pt", "1c", 0.5, 0.5, 0], ["Pt", "1d", 0.5, 0.5, 0.5], ["Pt", "2h", 0.5, 0.5, 0.2462], ["Pt", "4i", 0, 0.5, 0.1228], ["Pt", "4i", 0, 0.5, 0.3688], ["Sn", "1b", 0, 0, 0.5]], "relaxed_in": "r²SCAN", "starting_structure": "a calculated one from the Alexandria database"}, "values": {"magnetic_order": "ferromagnetic", "kind_of_order_is_decided_in_this_method": true, "net_moment_μB_per_formula_unit": 14.09, "magnetisation_T": 0.67, "site_moments_μB": {"Mn1": 4.05, "Mn2": 4.1, "Pt1": 0.24, "Pt2": 0.05, "Pt3": 0.18, "Pt4": 0.23, "Pt5": 0.12}, "spin_polarisation_at_fermi_level_percent": 11, "with_spin_orbit": {"sizes_of_spin_moments_μB": {"Mn": 4.08, "Pt": {"from": 0.06, "to": 0.2}}, "net_spin_moment_μB_per_formula_unit": 13.88}, "without_it_on_the_same_k_points": {"sizes_of_spin_moments_μB": {"Mn": 4.1, "Pt": {"from": 0.06, "to": 0.22}}, "net_spin_moment_μB_per_formula_unit": 14.08}, "list_of_orders": [{"order": "parallel spins", "energy_meV_per_magnetic_atom": 0}, {"order": "spins opposed in none of the Mn1–Mn2 pairs at 3.86 Å, none of the Mn1–Mn1 pairs at 3.94 Å and all of the Mn2–Mn2 pairs at 8.02 Å", "energy_meV_per_magnetic_atom": 5.5}, {"order": "spins opposed in all of the Mn1–Mn2 pairs at 3.86 Å, half of the Mn1–Mn1 pairs at 3.94 Å and all of the Mn2–Mn2 pairs at 8.02 Å", "energy_meV_per_magnetic_atom": 33}]}, "ground_state": {"method": "r²SCAN", "program": "dft", "energy_above_hull_meV_per_atom": 6}, "notes_on_the_results": {"notes": ["By their coarse meshes of k-points, the list's energies can be several meV off.", "This is the lowest state found from 14 collinear starts. The list's distances and energies, per Mn, are from rougher runs with fewer k-points, on the structure relaxed from parallel spins. With the full k-points, and relaxed only where that promised a gain, the best other state lies 4.1 meV per Mn higher. The list leaves out further states, from +38 up."]}}